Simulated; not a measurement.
{"material": "amorphous SiO₂/largely crystalline HfO₂ with an oxide layer of 50% Ga and 50% Nb", "family": "dipole layers between amorphous silica and largely crystalline hafnia", "design": {"dopant": "Ga", "codopant": "Nb", "share": 50}, "added_cations_1e14_per_cm2": {"Ga": 3.63, "Nb": 3.63}, "method": "Learned potentials made this structure. NEP89 quenched the two films, and PET-MAD relaxed them, and then, with every mass set to 25 u, melted the middle of the stack at 5000 K, held it at 3200 K for 4.5 ps, cooled it to 1400 K in 9 ps and then to 100 K, and relaxed it. r²SCAN at 500 eV (PAW, Γ point, dipole correction) then relaxed it for up to 12 steps, towards 0.12 eV/Å. Atoms tagged 0 stayed where the potentials put them, and those tagged 2 moved as one body. The undoped stacks' and crystalline oxides' values were calculated beforehand in the DFT code, with the same PAW files. A threshold shift is the vacuum step of a blank, which is the same stack with a layer of HfO₂, less this stack's.", "check_against_measurements": "This method missed its check: for six elements, differences between mean shifts were 0.32 V off, where 0.25 was allowed and predicting no change gives 0.44. That supports a large change's direction, and not its size. The other quantities are unchecked. No measured shift was compared for Ga. No measured shift was compared for Nb.", "limits": "There is no silicon channel, gate metal or fixed charge, and the layer was put at the interface by hand. The potentials have no explicit long-range electrostatics. PET-MAD's energies favour large dipoles more than r²SCAN's do, so it probably exaggerates differences between layers. The slab's free faces can set its gap. The melt's height is fixed by an assumed volume for each oxide, which the added thickness mostly repeats.", "note": "This is one small glass. Its step scatters from glass to glass by 0.6 to 1.2 V, depending on the layer, so only the mean of many is a prediction. A state's shares are as the DFT code divides it among the atoms, and another division would give other shares.", "zero_of_the_shifts": "The blank only adds HfO₂ to HfO₂, which should shift nothing, yet its vacuum step lies 0.26 ± 0.05 V from that of the stack with no layer, for an unknown cause. So the zero of these shifts is unsure by about that much, and those from the blank were mostly more negative than the measured ones. This layer's mean shift is negative from the blank and positive from the stack with no layer, so the calculation doesn't show which way it moves a threshold.", "threshold_shift_of_all_cells_V": {"mean": -0.053, "standard_error": 0.07, "cells": 127, "mean_from_the_stack_with_no_layer": 0.209}, "r2SCAN": {"vacuum_step_hafnia_less_silica_eV": -2.399, "slab_gap_eV": 3.35, "highest_filled_state_shares": {"O": 0.95, "Si": 0.02, "Hf": 0.02, "Nb": 0.0, "Ga": 0.01}, "lowest_empty_state_shares": {"O": 0.32, "Si": 0.0, "Hf": 0.07, "Nb": 0.61, "Ga": 0.0}, "threshold_shift_V": 1.169, "largest_force_left_eV_per_angstrom": 0.11, "dopants": {"Ga": {"effective_coordination_number": 3.67, "oxygen_bond_angstrom": 1.824, "share_of_its_oxygens_on_Si": 0.33, "share_of_its_oxygens_on_Hf": 0.67}, "Nb": {"effective_coordination_number": 4.1, "oxygen_bond_angstrom": 1.878, "share_of_its_oxygens_on_Si": 0.0, "share_of_its_oxygens_on_Hf": 0.8}}, "Si_O_Si_bridges": 43, "oxygens_on_one_Si": 10, "O_O_bonds": 0}, "structure_from_the_learned_potentials": {"cell_angstrom": [10.5, 10.5, 29.0], "elements": "O Si O O Si Si O O O O O Si O Si O Si O O Si O O O O Si Si O Si O Si O Si O O O Si Si O O Si O O O Si O Si O Si Si Si O O O Si Si O O O Si O O O O O O O Si O O O O O O O O O Hf Hf O O O O O O O O Hf O O O O O O O Hf O O O O O O Hf Hf O O O O Hf O Hf Hf O O O Hf Hf O O O O Hf O O O Hf O Hf O O O Hf Hf Hf O Hf O Hf O Hf Hf Hf Hf O O Hf O Nb O Nb O Nb O O Ga O O O O Ga O O O Nb Ga Ga O O O O", "tags": "100000110010011000101101101111001010101110010001001100001110001000001010212211122222122112221212211112211111122111121221112122222222221111221111111111111111111111111111", "positions_angstrom": [[8.296, 9.561, 9.528], [5.124, 1.172, 6.137], [5.323, 3.706, 8.475], [8.865, 1.651, 5.84], [7.66, 2.62, 6.359], [10.136, 1.412, 6.81], [8.928, 0.316, 12.148], [0.222, 7.863, 12.193], [8.237, 4.099, 6.106], [4.528, 6.225, 8.481], [1.918, 9.059, 10.521], [8.641, 9.618, 7.967], [7.549, 8.554, 5.115], [3.69, 8.557, 16.59], [2.341, 3.978, 12.224], [0.167, 6.698, 8.501], [8.772, 8.165, 7.265], [3.753, 8.69, 8.942], [2.858, 9.918, 9.409], [9.89, 0.076, 7.688], [8.668, 3.824, 10.06], [9.301, 5.611, 11.926], [0.75, 8.021, 7.705], [9.497, 7.126, 11.413], [1.756, 7.785, 11.596], [2.434, 0.303, 8.001], [7.191, 8.824, 10.447], [8.065, 7.889, 11.433], [2.018, 4.644, 10.779], [3.275, 4.314, 9.822], [5.025, 7.752, 8.526], [9.002, 6.321, 5.297], [6.044, 1.745, 10.197], [10.246, 2.674, 7.839], [9.941, 1.523, 11.851], [6.013, 2.256, 8.672], [0.898, 1.299, 12.491], [3.163, 4.462, 7.078], [10.02, 3.035, 9.462], [1.926, 6.273, 10.953], [6.172, 9.83, 11.218], [3.552, 1.296, 5.757], [1.809, 5.321, 6.776], [4.79, 1.16, 12.538], [9.44, 5.14, 6.325], [1.423, 5.681, 8.328], [2.34, 0.419, 6.391], [8.54, 4.186, 11.681], [8.935, 7.883, 5.656], [7.305, 10.165, 7.242], [3.785, 0.412, 10.285], [6.655, 4.941, 15.89], [4.047, 4.688, 8.47], [1.264, 8.144, 6.156], [5.156, 1.198, 7.775], [0.493, 4.634, 6.055], [6.238, 7.855, 9.574], [5.192, 0.658, 11.085], [10.055, 1.608, 10.221], [9.471, 5.82, 7.802], [0.996, 1.225, 5.985], [10.416, 8.448, 5.252], [7.076, 4.385, 12.412], [2.024, 6.709, 5.909], [6.22, 2.295, 5.647], [6.49, 9.203, 6.194], [7.465, 2.416, 7.963], [5.609, 8.139, 7.05], [10.046, 7.14, 9.882], [2.268, 9.375, 5.868], [0.718, 3.94, 10.096], [5.518, 10.246, 5.46], [4.435, 5.055, 23.835], [9.785, 4.269, 15.814], [6.919, 10.304, 22.067], [8.394, 3.304, 23.454], [1.697, 7.595, 18.78], [8.607, 9.904, 17.749], [5.693, 8.631, 20.267], [1.669, 3.301, 22.068], [4.437, 8.553, 23.831], [6.916, 3.305, 22.072], [9.642, 3.312, 21.867], [4.437, 1.554, 23.832], [3.244, 6.135, 18.502], [5.804, 5.055, 22.362], [4.394, 10.306, 21.874], [4.376, 9.407, 15.352], [1.629, 3.567, 17.29], [1.669, 6.8, 22.07], [1.995, 1.549, 23.882], [9.689, 1.556, 23.82], [0.42, 8.734, 19.994], [0.556, 5.051, 22.353], [8.328, 8.622, 19.817], [7.249, 8.555, 23.883], [1.994, 5.048, 23.883], [5.174, 1.577, 20.325], [4.685, 8.537, 17.907], [0.203, 0.921, 17.792], [4.771, 0.97, 14.6], [0.559, 8.55, 22.351], [4.391, 6.806, 21.876], [5.314, 5.085, 20.312], [2.799, 7.797, 12.861], [3.12, 8.368, 19.938], [6.164, 2.882, 16.712], [2.205, 8.77, 17.209], [6.385, 8.405, 14.628], [0.559, 1.55, 22.35], [7.25, 1.553, 23.881], [9.634, 0.154, 14.964], [9.827, 3.438, 18.715], [9.636, 10.312, 19.701], [4.651, 3.361, 19.66], [1.995, 8.552, 23.882], [5.08, 1.347, 16.549], [6.918, 6.804, 22.072], [1.672, 10.301, 22.065], [3.083, 5.063, 16.705], [6.648, 10.383, 14.3], [8.191, 5.019, 20.453], [9.688, 5.056, 23.828], [4.415, 10.242, 19.674], [9.689, 8.552, 23.823], [8.395, 6.802, 23.455], [4.389, 3.309, 21.877], [9.642, 6.805, 21.866], [7.247, 5.054, 23.885], [3.14, 3.3, 23.461], [8.395, 10.302, 23.452], [5.806, 1.553, 22.36], [9.645, 10.304, 21.866], [3.142, 10.3, 23.458], [6.944, 7.941, 16.471], [8.998, 6.688, 19.829], [8.383, 1.37, 20.095], [4.677, 6.931, 19.694], [3.141, 6.8, 23.461], [5.807, 8.554, 22.36], [6.844, 8.878, 18.371], [3.015, 1.856, 14.494], [0.364, 6.093, 19.426], [5.92, 4.695, 13.998], [2.956, 0.85, 18.676], [9.254, 0.75, 16.619], [1.286, 6.11, 16.84], [1.639, 2.108, 18.767], [6.781, 3.28, 18.767], [10.444, 4.83, 17.295], [3.681, 7.037, 15.915], [8.044, 2.1, 16.588], [7.208, 6.193, 17.076], [5.826, 2.83, 14.644], [2.654, 3.344, 19.69], [6.552, 6.747, 18.727], [8.905, 6.079, 17.768], [3.625, 6.714, 14.029], [8.185, 8.284, 14.007], [3.825, 4.922, 14.652], [5.502, 6.775, 13.735], [8.359, 3.223, 19.825], [2.206, 2.373, 13.017], [8.452, 10.044, 13.652], [6.03, 0.077, 18.604], [4.512, 3.901, 17.592], [9.324, 2.954, 12.406], [0.604, 1.377, 20.219]]}, "structure_after_r2SCAN": {"cell_angstrom": [10.5, 10.5, 29.0], "elements": "O Si O O Si Si O O O O O Si O Si O Si O O Si O O O O Si Si O Si O Si O Si O O O Si Si O O Si O O O Si O Si O Si Si Si O O O Si Si O O O Si O O O O O O O Si O O O O O O O O O Hf Hf O O O O O O O O Hf O O O O O O O Hf O O O O O O Hf Hf O O O O Hf O Hf Hf O O O Hf Hf O O O O Hf O O O Hf O Hf O O O Hf Hf Hf O Hf O Hf O Hf Hf Hf Hf O O Hf O Nb O Nb O Nb O O Ga O O O O Ga O O O Nb Ga Ga O O O O", "tags": "100000110010011000101101101111001010101110010001001100001110001000001010212211122222122112221212211112211111122111121221112122222222221111221111111111111111111111111111", "positions_angstrom": [[8.292, 9.561, 9.529], [5.124, 1.172, 6.137], [5.323, 3.706, 8.475], [8.865, 1.651, 5.84], [7.66, 2.62, 6.359], [10.136, 1.412, 6.81], [9.025, 0.384, 12.039], [0.237, 7.947, 12.161], [8.237, 4.099, 6.106], [4.528, 6.225, 8.481], [1.87, 9.166, 10.457], [8.641, 9.618, 7.967], [7.549, 8.554, 5.115], [3.879, 8.924, 16.464], [2.311, 4.166, 12.238], [0.167, 6.698, 8.501], [8.772, 8.165, 7.265], [3.753, 8.69, 8.942], [2.882, 9.947, 9.381], [9.89, 0.076, 7.688], [8.704, 3.894, 10.003], [9.42, 5.648, 11.922], [0.75, 8.021, 7.705], [9.529, 7.17, 11.402], [1.758, 7.912, 11.536], [2.434, 0.303, 8.001], [7.197, 8.817, 10.451], [8.062, 7.856, 11.418], [2.026, 4.767, 10.758], [3.289, 4.351, 9.843], [5.025, 7.752, 8.526], [9.002, 6.321, 5.297], [6.092, 1.739, 10.188], [10.246, 2.674, 7.839], [9.995, 1.638, 11.821], [6.013, 2.256, 8.672], [0.92, 1.483, 12.556], [3.163, 4.462, 7.078], [10.065, 3.112, 9.433], [1.97, 6.403, 10.899], [6.203, 9.833, 11.26], [3.552, 1.296, 5.757], [1.809, 5.321, 6.776], [4.842, 1.224, 12.503], [9.44, 5.14, 6.325], [1.423, 5.681, 8.328], [2.34, 0.419, 6.391], [8.58, 4.282, 11.608], [8.935, 7.883, 5.656], [7.305, 10.165, 7.242], [3.835, 0.407, 10.271], [6.851, 5.332, 15.698], [4.047, 4.688, 8.47], [1.264, 8.144, 6.156], [5.156, 1.198, 7.775], [0.493, 4.634, 6.055], [6.222, 7.869, 9.587], [5.233, 0.664, 11.069], [10.174, 1.706, 10.21], [9.471, 5.82, 7.802], [0.996, 1.225, 5.985], [10.416, 8.448, 5.252], [7.106, 4.597, 12.258], [2.024, 6.709, 5.909], [6.22, 2.295, 5.647], [6.49, 9.203, 6.194], [7.465, 2.416, 7.963], [5.609, 8.139, 7.05], [10.049, 7.168, 9.868], [2.268, 9.375, 5.868], [0.726, 4.052, 10.093], [5.518, 10.246, 5.46], [4.688, 5.484, 23.652], [10.002, 4.67, 15.614], [7.172, 10.733, 21.884], [8.647, 3.733, 23.271], [1.925, 7.985, 18.657], [8.816, 10.354, 17.586], [5.94, 9.046, 20.086], [1.922, 3.73, 21.885], [4.69, 8.982, 23.648], [7.17, 3.734, 21.888], [9.895, 3.742, 21.684], [4.69, 1.983, 23.648], [3.458, 6.526, 18.377], [6.058, 5.484, 22.178], [4.648, 10.735, 21.691], [4.507, 9.784, 15.223], [1.84, 3.957, 17.122], [1.923, 7.23, 21.887], [2.248, 1.978, 23.698], [9.942, 1.985, 23.637], [0.67, 9.178, 19.836], [0.809, 5.48, 22.17], [8.581, 9.039, 19.635], [7.502, 8.984, 23.699], [2.247, 5.478, 23.7], [5.416, 1.999, 20.144], [4.9, 8.927, 17.757], [0.43, 1.332, 17.641], [4.903, 1.31, 14.534], [0.812, 8.979, 22.168], [4.644, 7.235, 21.693], [5.552, 5.499, 20.136], [2.821, 8.021, 12.773], [3.357, 8.768, 19.791], [6.376, 3.259, 16.54], [2.4, 9.143, 17.075], [6.471, 8.733, 14.473], [0.813, 1.979, 22.167], [7.503, 1.982, 23.698], [9.832, 0.394, 14.843], [10.02, 3.853, 18.526], [9.885, 10.74, 19.511], [4.892, 3.779, 19.48], [2.248, 8.981, 23.699], [5.281, 1.734, 16.472], [7.172, 7.233, 21.889], [1.925, 10.731, 21.882], [3.277, 5.435, 16.578], [6.824, 10.709, 14.27], [8.415, 5.424, 20.31], [9.941, 5.485, 23.644], [4.661, 10.658, 19.506], [9.943, 8.982, 23.639], [8.648, 7.231, 23.272], [4.643, 3.738, 21.693], [9.895, 7.234, 21.683], [7.501, 5.483, 23.702], [3.393, 3.729, 23.277], [8.649, 10.732, 23.269], [6.06, 1.982, 22.177], [9.898, 10.734, 21.683], [3.395, 10.729, 23.275], [7.09, 8.316, 16.31], [9.192, 7.09, 19.659], [8.625, 1.788, 19.945], [4.914, 7.342, 19.519], [3.394, 7.229, 23.277], [6.061, 8.984, 22.176], [7.081, 9.283, 18.198], [3.112, 2.126, 14.488], [0.562, 6.502, 19.285], [6.034, 5.041, 13.85], [3.195, 1.232, 18.494], [9.496, 1.159, 16.432], [1.495, 6.499, 16.684], [1.887, 2.498, 18.574], [7.021, 3.685, 18.594], [10.636, 5.236, 17.099], [3.904, 7.406, 15.792], [8.254, 2.48, 16.36], [7.414, 6.582, 16.893], [5.921, 3.186, 14.505], [2.888, 3.738, 19.505], [6.808, 7.146, 18.572], [9.117, 6.481, 17.584], [3.736, 7.025, 13.918], [8.265, 8.51, 13.902], [3.949, 5.249, 14.553], [5.586, 7.103, 13.558], [8.585, 3.635, 19.667], [2.209, 2.583, 13.05], [8.588, 10.27, 13.612], [6.273, 0.474, 18.439], [4.743, 4.306, 17.431], [9.269, 3.02, 12.372], [0.857, 1.81, 20.047]]}, "run_times": ["melt and quench of 2 cells with the learned potential PET-MAD, 64 runs (168 atoms): 3,096 to 5,842 s each on 4 vCPUs (AMD EPYC, Intel Xeon).", "r²SCAN relaxation, 127 runs (168 atoms): 116 to 860 s each on 16 vCPUs (AMD EPYC, Intel Xeon).", "HSE06 single point, 4 runs (168 atoms): 423 to 811 s each on 16 vCPUs (AMD EPYC, Intel Xeon)."]}